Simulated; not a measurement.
{"formula": "TiNbZn", "space_group": "C2/m", "property": "plasma frequency and Fermi velocity", "method": {"name": "r²SCAN", "program": "The DFT code and BoltzTraP2 26.3.1", "known_error": "In our tests on 28 metals, its plasma frequencies missed the measured ones by 13% in the median and were mostly too high, most of all in the magnets Fe and FeSn, at 1.7 and 2.6 times the measured."}, "notes": ["BoltzTraP2 interpolated the bands from 13618 irreducible k-points. The sums over the Fermi surface are at 300 K, without spin–orbit coupling. The plasma frequency is Drude's, unscreened. All electrons are taken to have one mean free path λ, which isn't calculated. Correlations that make electrons heavier are left out.", "These are the figures of the magnetic order that is given, and can change much with that order.", "The remaining notes are on the crystal's structure and ground state.", "r²SCAN can give a metal moments that are too large, or that the real one lacks, and can choose the wrong order."], "structure": {"cell": {"a": 13.229, "b": 2.737, "c": 5.557, "beta": 102.02}, "sites": [["Ti", "4i", 0.1618, 0, 0.0784], ["Nb", "4i", 0.1613, 0, 0.5812], ["Zn", "4i", 0.5, 0, 0.2457]], "relaxed_in": "r²SCAN", "starting_structure": "a calculated one from the Alexandria database"}, "values": {"plasma_frequency_eV": 3.67, "rms_fermi_velocity_1e5_m_per_s": 3.71, "resistivity_times_mean_free_path_1e-16_ohm_m2": 14.8, "lowest_plasma_frequency_eV": 2.52, "highest_plasma_frequency_eV": 4.96, "resistivity_times_mean_free_path_along_best_axis_1e-16_ohm_m2": 9.09, "resistivity_times_mean_free_path_along_worst_axis_1e-16_ohm_m2": 28.3}, "ground_state": {"method": "r²SCAN", "program": "dft", "energy_above_hull_meV_per_atom": 74, "magnetic_order": "antiferromagnetic"}, "notes_on_the_results": {"notes": ["The plasma frequency is 4.96 eV along b, 3.08 at 5° from c and 2.52 at 5° from the normal to the bc plane, with a root mean square of 3.67. On their own k-mesh, these sums have 0.61 states per eV and atom at the Fermi level.", "The resistivity times λ is 9.09 × 10⁻¹⁶ Ω m² along b, 17.3 at 4° from c and 28.3 at 4° from the normal to the bc plane, with a harmonic mean of 14.8.", "The remaining notes are on the crystal's structure and ground state.", "The crystal's relaxation began in space group P-1 with 6 atoms in the primitive cell, and ended within 0.03 Å of the higher symmetry of space group C2/m."]}, "run_times": {"this_property": ["r²SCAN single point with band energies, 32 runs (12 atoms, 504 k-points, spin-polarised): from 39 s (bands at 602 k-points) to 2.7 min (bands at 801 k-points) on 16 vCPUs, summing to 36 min.", "BoltzTraP2, band interpolation and Boltzmann transport, 3 runs (12 atoms, 18 bands): from 6 s (210 irreducible k-points) to 16 s (1,634 irreducible k-points) on 4 vCPUs (AMD EPYC), summing to 30 s.", "BoltzTraP2, band interpolation and Boltzmann transport, 2 runs (12 atoms, 18 bands): 60 s (4,802 irreducible k-points) and 7.8 min (13,618 irreducible k-points) on 32 vCPUs.", "Together these used 14 vCPU-hours."]}}